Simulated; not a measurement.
{"formula": "RbZnPuF6", "space_group": "Imma", "property": "electric field gradients and quadrupole couplings", "method": {"name": "r²SCAN+U (U = 1 eV on Pu)", "program": "dft", "known_error": "In our tests on 74 crystals, none a known magnet or with a U, 83 quadrupole couplings lay typically 10% from the measured ones, but small ones can be far off, and in four salts with nearly degenerate d orbitals Fe's Mössbauer splittings were mostly 1.6 to 3 times too large."}, "notes": ["The gradients are for atoms at rest. Vzz is the tensor's principal value of largest size. A coupling is the size of eQVzz/h, for the isotope's tabulated quadrupole moment Q (Stone, IAEA, INDC(NDS)-0833, 2021). A site's number counts its element's sites in the structure's order.", "Spin–orbit coupling is left out, which can move the gradients at and beside Pu. In our tests it moved some heavy elements' by next to nothing, and Bi's in Bi₂Se₃ by over half.", "The gradients are those of the magnetic state, whose order, uneven filling of the orbitals or slight distortion can give a site a gradient or an asymmetry that the structure's symmetry forbids. Where it makes a site's atoms differ, the largest is given. An NQR line leaves out the hyperfine field of that order, which would split it.", "The remaining notes are on the crystal's structure and ground state.", "With spin–orbit coupling a gap in r²SCAN+U is usually too narrow, so it needn't be nearer the real one than the gap without.", "r²SCAN+U can choose the wrong magnetic order, or give one to a crystal that really has none."], "caution": "Some of these results are doubtful; see the notes after them.", "values": {"sites": {"Rb": {"Vzz_1e21_V_per_m2": -3.91, "asymmetry": 0.49, "isotope": "87Rb", "quadrupole_coupling_size_MHz": 12.6, "highest_NQR_line_MHz": 6.55}, "Zn": {"Vzz_1e21_V_per_m2": 6.44, "asymmetry": 0.01, "Vzz_axis": "at 75° to its shortest bond (to F)", "isotope": "67Zn", "quadrupole_coupling_size_MHz": 19.0, "highest_NQR_line_MHz": 5.7}, "Pu": {"Vzz_1e21_V_per_m2": null}, "F1": {"Vzz_1e21_V_per_m2": 2.26, "asymmetry": 0.95}, "F2": {"Vzz_1e21_V_per_m2": 2.19, "asymmetry": 0.94}, "F3": {"Vzz_1e21_V_per_m2": 5.03, "asymmetry": 0.31}}}, "structure": {"cell": {"a": 7.353, "b": 7.805, "c": 10.229}, "sites": [["Rb", "4e", 0, 0.25, 0.5822], ["Zn", "4c", 0.25, 0.25, 0.25], ["Pu", "4a", 0, 0, 0], ["F", "4e", 0, 0.25, 0.1599], ["F", "4e", 0, 0.25, 0.8783], ["F", "16j", 0.2254, 0.0639, 0.3842]], "relaxed_in": "r²SCAN+U (U = 1 eV on Pu)", "starting_structure": "a calculated one from the Alexandria database"}, "ground_state": {"method": "r²SCAN+U", "program": "dft", "energy_above_hull_meV_per_atom": 85, "magnetic_order": "ferromagnetic", "kind_of_order_is_decided_in_this_method": false}, "notes_on_the_results": {"notes": ["In 10²¹ V/m², Vzz comes out as +24.3 (asymmetry 0.75) at Pu. That isn't given as a value, since the f shell may be partly filled, and this calculation can't be relied on for which of its orbitals are filled.", "Among the atoms of Zn, Vzz lies along 2 different directions.", "Where the asymmetry is near 1, Vzz's sign and axis say little.", "The remaining notes are on the crystal's structure and ground state.", "The ground state's moments on plutonium are the spins alone, without the orbital moments that spin–orbit coupling brings. The real moments on plutonium, and their order, may be quite different, or they may vanish.", "The magnetic order is undecided, since the lowest states are too close to rank with confidence.", "The electrons with a U may settle in several states, and this is the lowest that a search found in this cell."]}, "run_times": {"this_property": ["r²SCAN+U single point with electric field gradients (18 atoms, 144 k-points, spin-polarised): 41 s on 16 vCPUs (Intel Xeon)."]}}